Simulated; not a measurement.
{"film": "amorphous InGaZnO₄ of low density (5.53 g/cm³)", "defect": "a doubly ionised oxygen vacancy", "series": "Oxygen vacancies in whole cells of amorphous In–Ga–Zn oxides, from film to film", "method": "Plane-wave PAW DFT in our DFT code, at the one k-point (¼, ¼, ¼) and at the film's own fixed lattice. r²SCAN found the structures, with the middle of a smooth cutoff at 330 eV in the searches and then at 540 eV. HSE06, DD-PBE0 and HISS are single points at those structures, at 510 eV. DD-PBE0 has 1/ε∞ = 0.292 of exact exchange, by the film's calculated ε∞, and HISS is a double range-separated hybrid. An even number of electrons was relaxed without spin, and then tested for a lower magnetic state in r²SCAN, but not in the hybrids. \"HSE06, relaxed\" has each structure converged again in HSE06. The search alone was at the k-point (½, ½, ½). A site is named by the metals about its O in the perfect film. A vacancy's site is the O's place that is left over when all O are matched to those by the least movement. The vacancy was relaxed at every O, and again with each near O halfway into it. Further starts came from a learned potential, which relaxed nine hard shakes at every O, and annealed the 16 lowest sites for 16 ps at up to 900 K. The neutral vacancy was relaxed at every O and about the lowest ionised forms, with metals drawn together, but had no anneal of its own, which may raise the level. A neutral form counts only if it keeps its electrons, though one that gives them to the conduction band may lie lower. A minimum or a hop wasn't kept if its atoms that move over 0.5 Å (16 or more, for a neutral form) form a chain across the cell, and so join their own images. A glass can relax for good when it's disturbed. So at low or limiting minima the defect was undone and the film relaxed, and any gain of over 0.05 eV was added back there, and at each minimum that is nearer to that film than to the first. That test can miss a gain, so a low site may still owe some of its depth to one. It can also find a gain that a form hadn't taken, which puts that form too high. A vacancy's O was put back in its own place and in other holes, 24 of them for the lowest sites. Hops between those minima were then tried in rounds, the likeliest to carry the flow first, by nudged elastic bands, and each saddle was converged and relaxed down both sides. It gets the lesser of their gains, and lies no lower than either. A converged elastic band also joins its own ends, at its top, and a low one that failed to was run longer, with twice the images. A band can step over a narrow saddle or a gain, or pass through a minimum or a hop that spans the cell, and so may join its ends too low. A minimum's chain across the cell was counted from the first film. But once the search had ended, up to two refused minima of charge +2 were tested further, if they lay over 0.05 eV under the lowest and had no chain as counted from a film that had relaxed for good. Each was kept if it stayed that low after more tests for a gain, and also after allowing for its change against plain vacancies in a cell four times as large. A gain that those tests found was also added back at any kept minimum that is nearer to its film than to every earlier one. The long-range barrier is the top of the lowest way that was found from a site to its own periodic image, over the cell's lowest site, without the zero-point energy. The diffusivity D is that of one defect in equilibrium on the whole periodic network, as the mean of three axes. The search aims at the lowest way in any direction, so D is often that of one channel, which repeats from cell to cell. Rates are from harmonic transition-state theory with quantum modes and no thermal expansion, times Skodje and Truhlar's tunnelling factor for a parabolic barrier. A prefactor is one saddle's rate divided by exp(−barrier/kT), so it includes the zero-point energy, which the barrier leaves out. Every method's rate has r²SCAN's prefactor, in which any other mode within 15 cm⁻¹ of zero counts as 15. The modes are the whole cell's, at the search's settings. A site's share of the time includes its vibrations' free energy, and a rate from the lowest site counts only for that site's share. Only the sites and saddles that matter most were converged at 540 eV, and have their own hybrids and modes. The rest keep the search's energies, moved as those moved on average, though a hybrid can reorder them by a few tenths of an eV. A linear fit of ours, of the hybrids' energies to interatomic distances, then picked any further minima of charge +2 that a hybrid might put under the lowest, and up to three of those were converged too. One was passed over if it lay in another relaxed film, or if its own or a neighbour's undoing showed a gain in r²SCAN, or by that fit one of over half its depth in a hybrid. No value is the fit's. It also picked saddles to converge, where their assumed heights made a hybrid's way across seem too low or too high. A step's free energy is never taken as lower than that of either end. Where unconverged minima more than halved D in that way, the weightiest were converged too. A missed hop would make D too low, and a missed deeper site too high. A real film also has rarer and deeper sites than one cell, and other defects that trap, so fewer defects should move more slowly there. A formation energy has the Fermi level at the same method's conduction edge, with the atoms at rest, counts O from ½O₂ and H from ½H₂, and has Kumagai and Oba's correction for a charge's images, as the mean over the cell's converged structures at that charge. The level is the Fermi level at which the lowest forms that were found at the two charges tie, wherever they lie in the cell. It's counted from that edge, so one in the gap is negative. D is the vacancy's, as the net flow of O that it carries, and not a tracer's. D at the edge is for the Fermi level at the conduction edge, if the ionised vacancy freely becomes the cell's lowest neutral one, which is assumed not to move. That one's hops would raise it, and a lower neutral form would lower it. It leaves out the charge +1, and the change in vibrations between those two. In, Ga and Zn count as bonded to O within 2.65, 2.35 and 2.5 Å, and to H within 2.45, 2.2 and 2.25. A bond to O is broken or made if it passes that by 0.15 Å on both sides. Each quantity is over those cells that have it. Without the gains that were added back, r²SCAN's mean barrier in the search would be 1.60 eV and not 1.38.", "film's_making": "The film is modelled by 8 cubic, periodic and stoichiometric cells of 168 atoms, with no surface and no hydrogen of their own. A learned potential cooled each from a melt, at 10 K/ps from 1,900 to 700 K, in a swollen box that it then released, which left it less dense, with wider voids. r²SCAN relaxed the cells to zero pressure, though a cube keeps a shear stress of about 1 GPa, and aged them: it put a vacancy (neutral, and +2) or a proton at each O, or a hydride beside each metal atom, relaxed, undid that and relaxed again, and kept any form that was over 0.04 eV lower with no O–O or metal–metal bond. A wider search can still find lower ones. A sputtered or ALD film isn't made so, and its structure may differ.", "known_errors": {"sites": "In six cells of different compositions, r²SCAN's search for the ionised vacancy went on with more starts at every O, about 65% more hops and a longer anneal at 1,000 K, which lowered the lowest site in two, by 0.05 and 0.15 eV (2 and 10% of the long-range barrier). None of those cells was of lowered density. A minimum that is nearer to several relaxed films than to the first takes the greatest of their gains, which may be too much. At the search's own sites every method takes r²SCAN's gain, which the lowest has in about a third of the cells. Some of a site's depth in a hybrid may be a gain of the film's that r²SCAN lacks. The remaining tests were of defects at single sites in such films. Forms in five compositions were relaxed again in cells eight times as large, in r²SCAN at the lower cutoff and with no new search. Some bare vacancies then gave their electrons to the band, and fell by 0.4 to 1.5 eV (30% of r²SCAN's gap or more), so the small cell can hold forms that a film wouldn't. They were all three neutral ones whose filled level lay within 0.3 eV of the conduction edge, three of 13 from there to 0.7, and seven of nine at +1 within 0.6, but none of 13 deeper forms. With electrons kept at the defect, 39 levels moved by 0.05 eV (root mean square; 4% of that gap), and 81 formation energies by 0.06, but 20 others, in which more than five atoms move over 0.5 Å, by 0.18 (15%). At the same structures, 16 r²SCAN levels differed in VASP by 0.04 eV, and 40 formation energies by 0.07 (root mean squares; 3 and 5% of the gap). From each method's conduction edge, 29 levels lay on average 0.57 eV higher in r²SCAN than in the RPA with G₀W₀'s edge, and 0.40 higher in HSE06 (19 and 14% of G₀W₀'s gap). DD-PBE0's and HISS's differed from the RPA's by 2 and 5% of it (root mean squares), though their gaps are 17% wider.", "diffusion": "An ionised vacancy's change fills much of so small a cell, so one cell's figures are rough. In six cells of different compositions, r²SCAN's search went on with more starts at every O, about 65% more hops and a longer anneal at 1,000 K. That found a lower way across in three, by 0.10 to 0.32 eV, and moved the barrier by 0.13 eV (root mean square; 9%) and D at 300 °C by 0.9 of a decade. In 12 cells the lowest site and the two weightiest saddles were converged again in a cell eight times as large, in r²SCAN at the lower cutoff and with no new search. The heights of 19 saddles moved by 0.27 eV (root mean square; 19% of the mean barrier), and by up to 0.8, while 5 didn't converge. None of those cells was of lowered density. A minimum that is nearer to several relaxed films than to the first takes the greatest of their gains, which may be too much. At the search's own sites every method takes r²SCAN's gain, which the lowest has in about a third of the cells. Some of a site's depth in a hybrid may be a gain of the film's that r²SCAN lacks. The remaining tests were of single hops in such films. At the full cutoff and with opposite finite differences, 12 hops' r²SCAN prefactors moved by 0.08 of a decade (root mean square; 20%), but the harmonic approximation itself wasn't tested. At the same structures, 31 r²SCAN barriers differed in VASP by 0.05 eV (root mean square; 6%). Against the RPA at the same structures, 36 barriers of defects with H were on average 12% lower in r²SCAN, and 7 to 8% in HSE06 and DD-PBE0, while HISS's scattered by 12%. For 24 of bare vacancies, the root mean square difference was 5% in HSE06 and DD-PBE0, 10% in r²SCAN and 14% in HISS."}, "lab_check": {"sites": "We found no measured thermodynamic level or formation energy of this defect in an amorphous film, so those and their trends with composition are unchecked. In crystalline ZnO, each method makes the vacancy deep, with no stable +1 charge, as is observed. Its filled level's depth there was 32% (1.0 eV) less than its absorption peak's energy in HSE06, which misses our bar of 0.8 eV, and 9 to 11% less in DD-PBE0 and HISS. With no bar set, 53 neutral vacancies' filled levels in amorphous InGaZnO₄ were compared with the mean optical depths of states in two sorts of transistor, which were put down to vacancies only by comparison with DFT. On average HSE06's were 17 and 31% too shallow, DD-PBE0's 36 and 13% too deep, and HISS's within 15%. HSE06's gap of amorphous InGaZnO₄ is 21% under measured ones, and DD-PBE0's and HISS's are 8 to 9% over.", "diffusion": "We found no measured barrier or rate that is known to be this defect's, so these values are unchecked. Models of films' anneals and transistors' drift that were built on like calculations have missed their tests against measurements."}, "density_g/cm³": 5.53, "cells": 8, "the level (+2/0) between a cell's lowest forms, from the conduction edge, in eV": {"cells": 8, "mean": {"r²SCAN": 0.21, "HSE06": -0.02, "DD-PBE0": -0.46, "HISS": -0.25, "HSE06, relaxed": -0.05}, "standard_deviation": {"r²SCAN": 0.11, "HSE06": 0.11, "DD-PBE0": 0.12, "HISS": 0.14, "HSE06, relaxed": 0.11}, "least": {"r²SCAN": 0.05, "HSE06": -0.21, "DD-PBE0": -0.65, "HISS": -0.45, "HSE06, relaxed": -0.24}, "most": {"r²SCAN": 0.36, "HSE06": 0.1, "DD-PBE0": -0.33, "HISS": -0.07, "HSE06, relaxed": 0.08}}, "a cell's lowest formation energy at charge +2, with the Fermi level at the conduction edge, in eV": {"cells": 8, "mean": {"r²SCAN": 2.27, "DD-PBE0": 3.45, "HISS": 3.33, "HSE06, relaxed": 2.56}, "standard_deviation": {"r²SCAN": 0.19, "DD-PBE0": 0.15, "HISS": 0.16, "HSE06, relaxed": 0.16}, "least": {"r²SCAN": 1.97, "HSE06": 2.31, "DD-PBE0": 3.33, "HSE06, relaxed": 2.4}, "most": {"r²SCAN": 2.64, "HSE06": 2.84, "DD-PBE0": 3.78, "HISS": 3.61, "HSE06, relaxed": 2.88}}, "a cell's lowest formation energy at charge 0, with the Fermi level at the conduction edge, in eV": {"cells": 8, "mean": {"r²SCAN": 2.68, "HSE06": 2.46, "DD-PBE0": 2.54, "HISS": 2.82, "HSE06, relaxed": 2.46}, "standard_deviation": {"r²SCAN": 0.21}, "least": {"r²SCAN": 2.4, "HSE06": 2.22, "DD-PBE0": 2.27, "HSE06, relaxed": 2.21}, "most": {"r²SCAN": 2.9, "HSE06": 2.66, "DD-PBE0": 2.73, "HISS": 3.01, "HSE06, relaxed": 2.67}}, "the long-range barrier at charge +2, in eV": {"cells": 8, "mean": {"r²SCAN": 1.39, "HSE06": 1.43, "DD-PBE0": 1.48, "HISS": 1.69, "HSE06, relaxed": 1.43}, "standard_deviation": {"HSE06": 0.19, "DD-PBE0": 0.19, "HISS": 0.15, "HSE06, relaxed": 0.19}, "least": {"HSE06": 1.21}, "most": {"r²SCAN": 1.67, "HSE06": 1.69, "DD-PBE0": 1.7, "HSE06, relaxed": 1.69}}, "D's activation energy from 100 to 400 °C, in eV": {"cells": 8, "mean": {"r²SCAN": 1.38, "HSE06": 1.39, "DD-PBE0": 1.42, "HISS": 1.62, "HSE06, relaxed": 1.39}, "standard_deviation": {"r²SCAN": 0.21, "DD-PBE0": 0.19}, "least": {"r²SCAN": 1.18}, "most": {"r²SCAN": 1.76, "HSE06": 1.69, "DD-PBE0": 1.74, "HISS": 1.82, "HSE06, relaxed": 1.69}}, "the formation energy at charge +2 at the top of the lowest way of hops across a cell, with the Fermi level at the conduction edge, in eV": {"cells": 8, "mean": {"r²SCAN": 3.66, "HSE06": 3.92, "DD-PBE0": 4.93, "HISS": 5.03, "HSE06, relaxed": 3.99}, "standard_deviation": {"r²SCAN": 0.19, "HSE06": 0.15, "DD-PBE0": 0.12, "HISS": 0.06, "HSE06, relaxed": 0.14}, "least": {"r²SCAN": 3.37, "HISS": 4.96, "HSE06, relaxed": 3.79}, "most": {"r²SCAN": 3.92, "HSE06": 4.1, "DD-PBE0": 5.09, "HISS": 5.11, "HSE06, relaxed": 4.17}}, "log10 of D, in cm²/s, at 100 °C": {"cells": 8, "mean": {"r²SCAN": -20.3, "HSE06": -20.4, "DD-PBE0": -20.7, "HISS": -22.7, "HSE06, relaxed": -20.5}, "standard_deviation": {"r²SCAN": 3.1, "HSE06": 2.2, "DD-PBE0": 2.2, "HISS": 2.3, "HSE06, relaxed": 2.2}}, "log10 of D, in cm²/s, at 200 °C": {"cells": 8, "mean": {"r²SCAN": -16.3, "HSE06": -16.4, "DD-PBE0": -16.6, "HISS": -18.1, "HSE06, relaxed": -16.5}, "standard_deviation": {"HSE06": 1.7, "DD-PBE0": 1.7, "HISS": 1.9, "HSE06, relaxed": 1.7}}, "log10 of D, in cm²/s, at 300 °C": {"cells": 8, "mean": {"r²SCAN": -13.8, "HSE06": -13.8, "DD-PBE0": -14.0, "HISS": -15.1, "HSE06, relaxed": -13.9}, "standard_deviation": {"r²SCAN": 2.1, "HSE06": 1.4, "DD-PBE0": 1.3, "HISS": 1.6, "HSE06, relaxed": 1.5}}, "log10 of D, in cm²/s, at 400 °C": {"cells": 8, "mean": {"r²SCAN": -12.0, "HSE06": -12.0, "DD-PBE0": -12.2, "HISS": -13.0, "HSE06, relaxed": -12.1}, "standard_deviation": {"r²SCAN": 1.9, "HSE06": 1.3, "DD-PBE0": 1.1, "HISS": 1.4, "HSE06, relaxed": 1.3}}, "log10 of D at the edge, in cm²/s, at 100 °C": {"cells": 8, "mean": {"r²SCAN": -20.3, "HSE06": -21.6, "DD-PBE0": -32.1, "HISS": -29.4, "HSE06, relaxed": -22.2}, "standard_deviation": {"r²SCAN": 3.1, "HSE06": 1.9, "DD-PBE0": 2.8, "HISS": 2.3, "HSE06, relaxed": 2.2}}, "log10 of D at the edge, in cm²/s, at 200 °C": {"cells": 8, "mean": {"r²SCAN": -16.3, "HSE06": -17.3, "DD-PBE0": -25.4, "HISS": -23.2, "HSE06, relaxed": -17.8}, "standard_deviation": {"HSE06": 1.4, "DD-PBE0": 2.3, "HISS": 1.9, "HSE06, relaxed": 1.6}}, "log10 of D at the edge, in cm²/s, at 300 °C": {"cells": 8, "mean": {"r²SCAN": -13.8}, "standard_deviation": {"r²SCAN": 2.1, "DD-PBE0": 2.0, "HISS": 1.7, "HSE06, relaxed": 1.3}}, "log10 of D at the edge, in cm²/s, at 400 °C": {"cells": 8, "mean": {"r²SCAN": -12.0, "HSE06": -12.6, "DD-PBE0": -17.8, "HISS": -16.3, "HSE06, relaxed": -13.0}, "standard_deviation": {"r²SCAN": 1.9, "HSE06": 1.1, "DD-PBE0": 1.8, "HISS": 1.5, "HSE06, relaxed": 1.1}}, "r²SCAN's_energy_at_charge_+2_after_a_plain_relaxation,_over_its_cell's_mean,_by_the_metals_about_the_O_eV": {"InZn2": "-0.31, with a standard deviation of 0.87 over 10 sites", "In3Zn": "-0.26, with a standard deviation of 0.64 over 42 sites", "In2Ga2": "-0.23, with a standard deviation of 0.77 over 12 sites", "In3": "-0.22, with a standard deviation of 0.57 over 23 sites", "GaZn3": "-0.16, with a standard deviation of 0.64 over 22 sites", "GaZn2": "-0.12, with a standard deviation of 0.69 over 44 sites", "InGa2Zn": "-0.11, with a standard deviation of 1.01 over 27 sites", "In2Zn": "-0.11, with a standard deviation of 0.55 over 38 sites", "In4": "-0.09, with a standard deviation of 0.42 over 17 sites", "In3Ga": "-0.08, with a standard deviation of 0.59 over 19 sites", "In2Zn2": "-0.04, with a standard deviation of 0.57 over 45 sites", "Ga2Zn2": "0.00, with a standard deviation of 0.56 over 10 sites", "In2Ga": "0.01, with a standard deviation of 0.74 over 62 sites", "InGaZn2": "0.03, with a standard deviation of 0.71 over 56 sites", "InGaZn": "0.04, with a standard deviation of 0.63 over 96 sites", "InZn3": "0.04, with a standard deviation of 0.69 over 18 sites", "In2GaZn": "0.08, with a standard deviation of 0.80 over 54 sites", "Ga2Zn": "0.17, with a standard deviation of 0.78 over 62 sites", "InGa2": "0.25, with a standard deviation of 0.78 over 74 sites", "Ga3": "0.45, with a standard deviation of 0.78 over 15 sites"}}